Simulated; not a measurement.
{"formula": "AgAlTeS", "space_group": "Cc", "property": "second-order optical susceptibility", "method": {"name": "r²SCAN perturbation theory to third order, for the electrons at low frequency with the ions held, on the structure from r²SCAN+rVV10", "program": "The DFT code, with our own scripts for the figures over directions", "known_error": "In our tests on 17 crystals with gaps over 1.5 eV in r²SCAN, a main entry was typically 15% from the one measured with infrared light and at worst 3 times it, in NaNO₂, and small entries were far rougher."}, "notes": ["The response has local fields but no excitons, and keeps r²SCAN's own gap, which is about 2.0 eV on its k-mesh, though a mesh can miss the band edges.", "d is half of χ⁽²⁾, in Voigt's notation with x along a, y along b and z normal to both. Symmetry, and Kleinman's at low frequency, gives the entries that aren't listed, and all change sign in the inverted crystal.", "A powder's d is Kurtz and Perry's root mean square over orientations, which ignores phase matching. The largest d is a size, without its sign.", "The values leave out spin–orbit coupling.", "The remaining notes are on the crystal's structure and ground state.", "r²SCAN+rVV10 puts Cu's and Ag's filled d levels too high, so such a compound's gap is typically 0.6 to 1.1 eV too narrow, and can close."], "structure": {"cell": {"a": 8.503, "b": 8.535, "c": 6.848, "beta": 125.71}, "sites": [["Ag", "4a", 0, 0.1505, 0], ["Al", "4a", 0.0387, 0.3913, 0.498], ["Te", "4a", 0.1625, 0.1333, 0.746], ["S", "4a", 0.1348, 0.3997, 0.2505]], "relaxed_in": "r²SCAN+rVV10", "starting_structure": "a calculated one from the Open Quantum Materials Database"}, "values": {"powder_d_pm_per_V": 17.9, "largest_d_with_pump_and_harmonic_polarised_alike_pm_per_V": 34.6, "light_polarised_for_that_d": "at θ = 49° from z and φ = 0° from x", "d_pm_per_V": {"d32": 16.9, "d31": -15.9, "d13": -14.1, "d11": -7.41, "d12": -4.68, "d33": 0.46}, "refractive_indices_for_light_polarised": {"at θ = 28° from z and φ = 180° from x": 2.502, "along b": 2.58, "at θ = 62° from z and φ = 0° from x": 2.595}, "miller_ratio_pm_per_V": 0.105}, "ground_state": {"method": "r²SCAN+rVV10", "program": "dft", "energy_above_hull_meV_per_atom": 61, "magnetic_order": "none"}, "notes_on_the_results": {"notes": ["Miller's ratio is the powder's d over the cube of the mean linear susceptibility. The run bounds its own numerical error at 0.01 pm/V in an entry of d."]}, "run_times": {"this_property": ["r²SCAN DFPT Raman tensors and χ⁽²⁾ with their ground state (8 atoms, 4×4×4 k-mesh, 294-point k-mesh for the density and further k-points of its own for the field's response): 5.8 min on 16 vCPUs (AMD EPYC)."]}}